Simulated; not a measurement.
{"formula": "AgAlTeSe", "space_group": "Cc", "property": "quasiparticle band gap", "method": {"name": "G₀W₀ from r²SCAN with the DFT code's correction for the incomplete basis, without phonons or spin–orbit coupling, but for the values that name the coupling", "program": "The DFT code, with the basis correction from", "known_error": "In our tests on 29 compounds of Ag, G₀W₀ from r²SCAN with the basis correction and the self-energy's diagonal alone missed 16 measured band gaps by 0.2 eV on average (by 7% in the median) and by 0.4 at worst, and was too wide in 4 and too narrow in 12. It lay from 0.27 eV below to 0.70 eV above the 13 measured optical gaps, which excitons can lower, and differed from them by 9% in the median. Spin–orbit coupling was included in those tests."}, "notes": ["For the gap with spin–orbit coupling, each band edge is moved as the coupling moves it in r²SCAN."], "structure": {"cell": {"a": 8.705, "b": 8.71, "c": 7.09, "beta": 126.13}, "sites": [["Ag", "4a", 0, 0.1357, 0], ["Al", "4a", 0.023, 0.3859, 0.4986], ["Te", "4a", 0.1528, 0.1362, 0.7495], ["Se", "4a", 0.1247, 0.3927, 0.2487]], "relaxed_in": "r²SCAN+rVV10", "starting_structure": "a calculated one from the Open Quantum Materials Database"}, "values": {"band_gap_eV": 2.52, "gap_type": "direct", "valence_top_at": "Γ", "conduction_bottom_at": "Γ", "least_direct_gap_eV": 2.52, "numerical_error_eV": 0.25, "quasiparticle_weight_at_valence_top": 0.78, "quasiparticle_weight_at_conduction_bottom": 0.8, "gap_between_the_same_states_in_r²SCAN_eV": 1.71, "gap_between_the_same_states_with_bare_exchange_eV": 8.0, "band_gap_with_spin_orbit_eV": 2.44, "least_direct_gap_with_spin_orbit_eV": 2.44}, "ground_state": {"method": "r²SCAN+rVV10", "program": "dft", "energy_above_hull_meV_per_atom": 25, "band_gap_eV": 1.67, "band_gap_with_spin_orbit_eV": 1.59, "magnetic_order": "none"}, "notes_on_the_results": {"notes": ["G₀W₀ starts from r²SCAN without rVV10, whose gap on this structure is 1.71 eV.", "On 27 k-points, with the screening and the empty bands cut off at 100 eV, G₀W₀'s gap is an unconverged 2.27 eV between the final edge states. Extrapolating the mesh, from 16 and 27 points, changes that by +0.04 eV. The DFT code's own correction for the incomplete basis, taken from two further runs on that finer mesh, one without it and one with it and with the program's own choice of bands and screening cutoff, changes it by +0.20 eV. The numerical error is about ±0.25 eV, mostly from the basis. The basis's share of that error isn't measured for this crystal, but is taken as 40% of the correction, and at least 0.25 eV.", "The compact d levels of Ag converge very slowly with the basis in GW, so where they form a band edge, the gap rests on the DFT code's correction for that basis, and may be off by a few tenths of an eV.", "As is usual, this G₀W₀ takes only the self-energy's diagonal, and linearises the quasiparticle equation. The weights Z are from the runs without the basis correction.", "The DFT code gives the quasiparticle levels and their correction for the basis, and our own scripts extrapolate them in k-points and interpolate them onto a denser mesh of k-points."]}, "run_times": {"this_property": ["G₀W₀@r²SCAN quasiparticle energies with their ground state (8 atoms, 16 k-points, 547 bands, 100 eV screening cutoff): 32 s on 4 vCPUs (AMD EPYC).", "G₀W₀@r²SCAN quasiparticle energies with their ground state (8 atoms, 3×3×3 k-mesh, 547 bands, 100 eV screening cutoff): 15 s on 16 vCPUs (AMD EPYC).", "r²SCAN+rVV10 single point with band energies, 2 runs (8 atoms, 48 k-points): 8 s (bands at 1 k-point) and 11 s (bands at 13 k-points) on 4 vCPUs (AMD EPYC).", "G₀W₀@r²SCAN quasiparticle energies without the basis correction, with their ground state (8 atoms, 3×3×3 k-mesh, 547 bands, 100 eV screening cutoff): 2.9 min on 4 vCPUs (Intel Xeon).", "G₀W₀@r²SCAN quasiparticle energies with the basis correction, with their ground state (8 atoms, 3×3×3 k-mesh, 335 bands, 101 eV screening cutoff): 2.8 min on 4 vCPUs (Intel Xeon).", "r²SCAN single point, 2 runs (8 atoms): 9 s (48 k-points) and 17 s (180 k-points) on 4 vCPUs (AMD EPYC).", "r²SCAN single point with band energies, 2 runs (8 atoms, 48 k-points): 8 s (bands at 5 k-points) and 24 s (bands at 106 k-points) on 4 vCPUs (AMD EPYC).", "r²SCAN+SOC single point with band energies (8 atoms, 48 k-points, with a search for the band edges over many further k-points): 18 s on 16 vCPUs (AMD EPYC).", "r²SCAN single point with band energies (8 atoms, 48 k-points, bands at 1 k-point): 7 s on 4 vCPUs (AMD EPYC).", "Together these used 39 vCPU-minutes."]}}